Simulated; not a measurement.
{"formula": "SrBi2Nb2O9", "space_group": "Cmc2_1", "property": "point defect", "of": {"defect": "W on Nb's site"}, "method": {"name": "r²SCAN supercell at one k-point, searched from several starting structures in PBEsol, relaxed in VASP, given its energies by single points in our DFT code, corrected for its size, and set against HSE06's band edges", "program": "VASP 6.6.1 for the supercells' structures, with our DFT code for their energies, our DFT code for the band edges and the permittivity, and pydefect 0.10.1 for the correction", "known_error": "Twenty donors' levels were 0.15 eV from measured ones on average, but the seven deeper than 0.1 eV were 0.4 off and the worst 1.4; formation energies were 0.5 eV off for Schottky and Frenkel pairs, nearly all in halides, and a like calculation of neutral oxygen vacancies was 0.8 eV off. All those tests but the oxygen vacancies' had VASP's energies for the supercells, and not our DFT code's. The cells weren't relaxed again in our DFT code, which would usually change the energies only slightly."}, "notes": ["Charges from +1 to −1 were calculated, in a supercell of 112 atoms whose images lie 11.2 Å apart. There, at one mean-value k-point, away from Γ, VASP relaxed eleven defect structures with PBEsol, and then, with r²SCAN, the best at each charge that the defect held. A relaxation stops, often at its first step in the second functional, once it is predicted to gain under 4 meV more in the first or 8 meV in the second, and that gain is counted. One that runs out of steps may have up to 50 meV left. The size correction (after Kumagai and Oba) uses a static permittivity of 49 to 185 by axis.", "Each charge's spin was chosen at a k-point that splits degenerate levels, and in PBEsol unless another came close there, so a higher one may be the true one. Only the nearest neighbours are listed, so longer bonds may be left out. In such a compound of Bi and Nb, HSE06's gap may be too wide as well as too narrow, and the levels' depths err with it. The edges' error also passes into the formation energies of charged states, and of those with a shallow or localised carrier.", "Spin–orbit coupling is left out, though it is strong in the 5d shell of W, so any level or spin that involves that shell is less sure."], "caution": "Some of these results are doubtful; see the notes after them.", "values": {"host_band_gap_eV": 3.64, "stable_charges": null, "transition_levels": [{"charges": "+1/0", "above_valence_band_eV": null, "below_conduction_band_eV": null}], "formation_energy_with_fermi_level_at_valence_band_top_eV": {"+1": -2.44, "0": null}, "formation_energy_with_fermi_level_in_mid_gap_eV": -0.62, "growth_for_these_energies": {"favours_the_defect": "most", "chemical_potentials_from_elements_at_0_K_eV": {"W": -3.5, "Nb": -5.09}, "in_equilibrium_with": ["elemental Bi", "solid BiNbO₄ from the Materials Project", "solid Bi₂WO₆ from the Materials Project", "solid SrWO₄ from the Materials Project"]}}, "structure": {"cell": {"a": 24.981, "b": 5.573, "c": 5.591}, "sites": [["Sr", "4a", 0, 0.25, 0], ["Bi", "8b", 0.1998, 0.2188, 0.078], ["Nb", "8b", 0.0835, 0.2504, 0.4966], ["O", "4a", 0, 0.297, 0.4636], ["O", "8b", 0.0675, 0.0188, 0.7378], ["O", "8b", 0.0847, 0.4754, 0.1987], ["O", "8b", 0.1567, 0.1833, 0.4613], ["O", "8b", 0.2501, 0.479, 0.2829]], "relaxed_in": "r²SCAN", "starting_structure": "a calculated one from the Materials Project"}, "ground_state": {"method": "r²SCAN", "program": "our DFT code", "energy_above_hull_meV_per_atom": 0, "magnetic_order": "none"}, "notes_on_the_results": {"notes": ["Aligned by the mean electrostatic potential, HSE06's valence-band top lies 0.58 eV below r²SCAN's, and its conduction-band bottom 0.26 eV above r²SCAN's, whose gap is 2.80 eV with the supercell's settings. These values leave out spin–orbit coupling, which widens the ground state's gap by 0.02 eV. Unless it is said below, a deep level stays put while those edges move, so its depth changes by that edge's shift.", "The formation energies and levels are from single points in our DFT code with r²SCAN, at the same k-point, on the structures that VASP relaxed: the perfect cell's and the defect's at charges of +1, 0 and −1. The elements' energies are our DFT code's too, as the chemical potentials are. The structures, the spins, the orbitals that decide which states count and the trapped electron's binding are VASP's. So are r²SCAN's own gap and band edges above.", "The level (+1/0) isn't settled: at a charge of 0, the search for a trapped electron found only one that has at most a quarter of its orbital on any one atom, and whose depth this method can't give. Such a carrier can still be a small polaron that one atom shares with its neighbours. By r²SCAN or r²SCAN+rVV10, with the self-interaction taken out, most that we examined had over two thirds of their orbital on seven atoms. At a charge of −1 the electron has a wide orbital made of the band's own states, so that electron's energy is counted from the conduction-band bottom, and moves with it from r²SCAN to HSE06.", "At a charge of +1, it has 6 O at 1.83 to 2.06 Å, where Nb had 6 O at 1.88 to 2.12 Å. At a charge of −1, it has 6 O at 1.83 to 2.04 Å, where Nb had 6 O at 1.88 to 2.12 Å.", "Where W has a partly filled d or f shell, its levels are less sure, since r²SCAN misplaces such a shell. At a charge of −1 the extra electrons spread widely from each of the search's usual starting structures that settled in PBEsol, whose conduction band lies too low. So four distorted starting structures were relaxed again at a k-point where that band lies 0.33 eV higher. None gave a settled structure with those electrons localised in the gap. A DX centre isn't ruled out.", "These further numbers aren't settled. A state at a charge of 0 isn't counted, since a carrier might trap itself more deeply. If it is counted, then by r²SCAN's own states, at +1, 0 and −1, (+1/0) lies 0.53 eV below the conduction-band bottom. At a charge of 0 the search for a trapped electron found one that is bound by 0.63 eV, but only 25% of it lies on its leading atom. The distortion that traps the electron costs 0.56 eV, so that its light would peak at 2.44 eV.", "Whether a charge more negative than 0 is stable isn't known, since that turns on an energy that this method can't give.", "These numbers aren't settled, and are only for information. The charges that came out stable are +1 and −1. With the Fermi level at the valence-band top, the formation energy came out at 1.19 eV or less at a charge of 0 and 4.38 eV at −1. A bound isn't a run's energy, but that of the next charge with a weakly bound carrier added. Counted from the valence-band top, the runs put the level (+1/−1) at 3.41 eV.", "O₂ is taken as no richer than at 1000 K and 1 bar, and all else is at 0 K. With the Fermi level less than 2.44 eV above the valence-band top its energy is below zero, so it would form until it had pushed the Fermi level back.", "The remaining notes are on the crystal's structure and ground state.", "Without spin–orbit coupling, a wide gap in r²SCAN of an oxide of Bi is typically within about 10% of the measured edge of absorption."]}, "run_times": {"this_property": ["Our DFT code, r²SCAN single point (28 atoms, 36 k-points): 16 s on 4 vCPUs (Intel Xeon 6975P-C).", "Our DFT code, HSE06 single point (28 atoms, 36 k-points): 2.2 min on 16 vCPUs (AMD EPYC).", "Our DFT code, HSE06 single point with band energies (28 atoms, 36 k-points, bands at 1 k-point): 3.3 min on 16 vCPUs (AMD EPYC).", "Our DFT code, r²SCAN single point with band energies (28 atoms, 72 k-points, bands at 4 k-points): 15 s on 16 vCPUs (AMD EPYC).", "Our DFT code, r²SCAN DFPT Γ-point phonons, permittivity and Born charges with their ground state (28 atoms, 48 k-points, further k-points of its own for the field's response): 3.0 min on 16 vCPUs (AMD EPYC).", "pydefect, finite-size charge corrections, 16 runs: 3 to 4 s each on 4 vCPUs (AMD EPYC), summing to 51 s.", "Our DFT code, r²SCAN single point, 4 runs (112 atoms, 1 k-point): from 46 s to 7.2 min (spin-polarised) on 4 vCPUs (Intel Xeon), summing to 12 min.", "Its runs, timed or not, include those on the perfect crystal, and any on an element, but not those behind its hull of competing phases."]}}